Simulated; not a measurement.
{"formula": "Au2SbS2", "space_group": "C2/m", "property": "refractive index and optical absorption", "method": {"name": "r²SCAN+rVV10 by independent particles, moved to HSE06's gap, without excitons, local fields, phonons or spin–orbit coupling", "program": "dft", "known_error": "In our tests on 54 crystals with direct gaps over 1.2 eV, it missed the refractive index measured below the gap by 3% on average, while Abbe numbers were about a quarter too high, and absorption near the edge was often only half the measured."}, "notes": ["Local fields, which are strong in a molecule or a molecular ion, would lower the index most along its bonds, and can halve the birefringence. If p, d or f levels of Au and Sb form a band edge, spin–orbit coupling mixes them, which can shrink the spread between polarisations.", "The onsets share the error of HSE06's gap. In our tests on 150 semiconductors to which it gave 1 to 4 eV, HSE06 missed the measured gap by 0.3 eV on average, and was up to about 1 eV too narrow in ionic ones.", "Coordinates of k are in the reciprocal axes of the conventional cell.", "The remaining notes are on the crystal's structure and ground state.", "Without spin–orbit coupling, a narrow gap in r²SCAN+rVV10 of a compound of Sb, Te, Hg or Tl can be too wide as well as too narrow."], "caution": "Some of these results are doubtful; see the notes after them.", "structure": {"cell": {"a": 6.506, "b": 14.528, "c": 5.139, "beta": 94.18}, "sites": [["Au", "4e", 0.25, 0.25, 0], ["Au", "4h", 0, 0.1323, 0.5], ["Sb", "4i", 0.2101, 0, 0.9407], ["S", "8j", 0.2046, 0.3746, 0.7256]], "relaxed_in": "r²SCAN+rVV10", "starting_structure": "a calculated one, made by putting other elements into a structure from the Materials Project or the Crystallography Open Database and relaxing it with the learned potential PET-OMat"}, "values": {"refractive_index_at_long_wavelengths": 3.15, "electronic_permittivity": 9.95, "refractive_index_at_589_nm": 3.7, "refractive_index_at_589_nm_by_polarisation": {"along a": 3.61, "along b": 3.67, "perpendicular to the ab plane": 3.83}, "birefringence_at_long_wavelengths": 0.153, "birefringence_at_589_nm": 0.216, "abbe_number": null, "onset_of_direct_absorption_at_1_per_μm_eV": 1.63, "onset_above_band_gap_eV": 0.38, "onset_of_direct_absorption_at_10_per_μm_eV": 2.39, "direct_absorption_at_589_nm_per_μm": 4.7, "efficiency_of_an_ideal_solar_cell_0.5_μm_thick_by_direct_absorption_percent": 21.0}, "ground_state": {"method": "r²SCAN+rVV10", "program": "dft", "energy_above_hull_meV_per_atom": 34, "magnetic_order": "none"}, "notes_on_the_results": {"notes": ["Every transition is moved up by 0.39 eV, which makes the least direct gap 1.63 eV, as in HSE06. The band gap in HSE06 is 1.24 eV, and without phonons nothing is absorbed between the two.", "The transition across r²SCAN+rVV10's least direct gap, at a point near k = (0.46, 0.13, −0.49), is allowed: its Kane energy 2|p|²/m is 1.18 eV, as a mean over polarisations.", "Some polarisation reaches 1 per μm at 1.63 eV, and at 1.96 eV all of them do, a spread of 0.33 eV. The first polarisation lies at 32° from a and the last along b, 90° apart.", "Up to 9 eV, the mean ε₂, smoothed, has a peak of 15 at 3.4 eV.", "Light of 589 nm lies above the direct gap, so the index there is the real part of a complex one, which we haven't tested and which can change fast with the wavelength. The mean index rises by 0.4399 from 656 to 486 nm, for an Abbe number of 6.2, which doesn't count, since the crystal absorbs at or near those wavelengths.", "Sunlight (AM1.5G) offers 38.0 mA/cm² above the band gap of 1.24 eV, of which a film 500 nm thick on a mirror, with no reflection at its front, absorbs 24.4 by direct transitions. With only the radiative loss of a perfect absorber with that gap, a film's efficiency would be 21.0%. With so indirect a gap a real film also absorbs with a phonon's help, as silicon does, and could be far more efficient.", "Spin–orbit coupling, which is left out, narrows the band gap by 0.06 eV, but hardly changes the least direct one."]}, "run_times": {"this_property": ["HSE06 single point with band energies (10 atoms, 64 k-points, bands at 7 k-points): 38 s on 16 vCPUs (AMD EPYC).", "r²SCAN+rVV10 single point with independent-particle optics, 2 runs (10 atoms, 135 k-points): 34 s (1 k-point for the optics, 16 empty bands) and 9.1 min (45 empty bands) on 4 vCPUs (AMD EPYC).", "Together these used 49 vCPU-minutes."]}}